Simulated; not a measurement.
{"formula": "Y2Ag5", "space_group": "Ibam", "property": "relaxed structure and formation energy", "method": {"name": "r²SCAN", "program": "dft", "known_error": "On alloys and other crystals with few anions or none in our tests, it missed measured formation enthalpies by 0.05 eV per atom and volumes by 1.5% on average. Its competing phases and elements may have used any of our builds. Put on one zero, their energies agreed within 0.13 meV per atom in nine of ten, but about one magnetic run in fifty ended in another state."}, "notes": ["A learned potential took the relaxation's first steps, and DFT finished it. No distortion of lower symmetry was looked for, except any that an order of spins or orbitals brings, so the crystal may be unstable against one.", "The hull is built from a list of measured and predicted phases of these elements, in the same method. Most of those were relaxed by a learned potential and then loosely by DFT, which in a few left the potential's cell as it was.", "In our tests the cohesive energies of 22 transition metals missed by 0.4 eV per atom on average, and a compound carries its elements' errors in proportion.", "The states at the Fermi level are averaged over about 0.1 eV.", "A label such as Ag1 counts that element's sites, in the structure's order.", "The formation energy is relative to hcp Y (ferromagnetic in r²SCAN, unlike the real metal; the moments lower that metal by about 40 meV per Y atom) and fcc Ag.", "Our list of phases has no other structure of this formula, so none was compared."], "values": {"formation_energy_eV_per_atom": -0.235, "energy_above_hull_meV_per_atom": 50, "cohesive_energy_eV_per_atom": 3.46, "band_gap_eV": 0.0, "states_at_fermi_level_per_eV_per_atom": 0.65, "unenhanced_sommerfeld_coefficient_mJ_per_K2_per_mol_of_atoms": 1.54, "density_g_per_cm3": 8.06, "volume_Å3_per_atom": 21.11, "magnetic_order": "none", "dimensions_of_bonding": 3, "is_polar": false, "nearest_neighbours_Å": {"Ag–Ag": 2.82, "Y–Ag": 3.07}, "neighbours": {"Y": "11 Ag at 3.07 to 3.48 Å and 1 Y at 3.82 Å", "Ag1": "8 Ag (2 at 2.86, 2 at 3.03 and 4 at 3.12 Å) and 4 Y at 3.12 Å [cuboctahedron]", "Ag2": "7 Ag at 2.82 to 3.03 Å and 4 Y (2 at 3.08 and 2 at 3.22 Å)", "Ag3": "6 Ag (2 at 2.82, 2 at 2.93 and 2 at 3.12 Å) and 5 Y (2 at 3.07, 2 at 3.08 and 1 at 3.48 Å)"}, "lowest_mixture_of_other_formulas": [{"formula": "YAg2", "space_group": "I4/mmm", "share_of_atoms": 0.596, "formation_energy_eV_per_atom": -0.315, "structure_is_from": "the Materials Project"}, {"formula": "Y14Ag51", "space_group": "P-6", "share_of_atoms": 0.404, "formation_energy_eV_per_atom": -0.239, "structure_is_from": "the Materials Project"}], "energy_above_that_mixture_meV_per_atom": 50}, "structure": {"cell": {"a": 7.537, "b": 12.94, "c": 6.06}, "sites": [["Y", "8j", 0.1831, 0.3978, 0], ["Ag", "4a", 0, 0, 0.25], ["Ag", "8g", 0, 0.2206, 0.25], ["Ag", "8j", 0.222, 0.6345, 0]], "relaxed_in": "r²SCAN", "before_relaxation": {"source": "a calculated one from the Alexandria database", "space_group": "Ibam", "cell": {"a": 7.599, "b": 13.064, "c": 6.108}, "sites": [["Y", "8j", 0.1826, 0.3982, 0], ["Ag", "4a", 0, 0, 0.25], ["Ag", "8g", 0, 0.2211, 0.25], ["Ag", "8j", 0.2208, 0.6333, 0]]}}, "notes_on_the_results": {"notes": ["The relaxed crystal is itself among the listed phases, one from Alexandria.", "No lower state came from starting with parallel or opposed spins."]}, "run_times": {"relaxation_and_ground_state": ["The learned potential PET-MAD, first guess at the structure, which DFT may not use (14 atoms): 11 s on 4 vCPUs (AMD EPYC).", "r²SCAN single point, 2 runs (14 atoms): 20 s (120 k-points, light settings) and 49 s (32 k-points, spin-polarised) on 4 vCPUs (Intel Xeon).", "r²SCAN single point, 9 runs: from 7 s (14 atoms, 120 k-points, spin-polarised, light settings) to 36 s (28 atoms, 60 k-points, spin-polarised, light settings) on 16 vCPUs, summing to 2.9 min.", "r²SCAN relaxation, 2 runs (14 atoms): 12 s (135 k-points, 6 steps) and 33 s (300 k-points, 5 steps) on 16 vCPUs (AMD EPYC).", "r²SCAN single point with band energies (14 atoms, 147 k-points, bands at 153 k-points): 16 s on 16 vCPUs (AMD EPYC).", "Together these used 67 vCPU-minutes."]}}